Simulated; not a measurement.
{"formula": "SrRhCu2", "space_group": "Pmmn", "property": "Bader charges", "method": {"name": "r²SCAN, with Bader's analysis of the density", "program": "our DFT code", "known_error": "In our tests on over 100 crystals, our DFT code's and VASP's mean charges of an element differed by 0.01 e in the median, and by about 0.3 e at most, in perchlorates, where our DFT code's match a calculation with all the electrons."}, "notes": ["A Bader charge is not an oxidation state: in a salt it's usually smaller, and in an alloy it also counts how the atoms share the space.", "Our own script averages the atoms' charges, and gives any maximum of the density on a bond between two like atoms of a non-metal or metalloid to those atoms.", "Electrons between the atoms, as in an electride, count as an atom's unless the density has a maximum there."], "caution": "The crystal's structure or ground state is in some doubt; see the notes after the results.", "structure": {"origin_choice": 2, "cell": {"a": 4.22, "b": 6.75, "c": 5.577}, "sites": [["Sr", "2a", 0.25, 0.25, 0.113], ["Rh", "2b", 0.25, 0.75, 0.3564], ["Cu", "4e", 0.25, 0.0594, 0.5985]], "relaxed_in": "r²SCAN", "starting_structure": "a calculated one from the Alexandria database"}, "values": {"mean_charges_e": {"Sr": 1.38, "Rh": -0.88, "Cu": -0.25}, "mean_basin_volumes_Å3": {"Sr": 20.2, "Rh": 25.4, "Cu": 16.9}}, "ground_state": {"method": "r²SCAN", "program": "our DFT code", "energy_above_hull_meV_per_atom": 53, "magnetic_order": "none"}, "notes_on_the_results": {"notes": ["The remaining notes are on the crystal's structure and ground state.", "Another structure of this formula, one from Alexandria in space group R-3m, lies 13 meV per atom below the crystal."]}, "run_times": {"this_property": ["Our DFT code, r²SCAN single point with Bader charges (8 atoms, 588 k-points): 66 s on 4 vCPUs (Intel Xeon)."]}}